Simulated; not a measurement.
{"formula": "SbSeS5", "space_group": "P1", "property": "band gap under pressure", "method": {"name": "r²SCAN+rVV10, from cells of slightly less and more volume with the shape and atoms relaxed, at 0 K", "program": "dft", "known_error": "In our tests of r²SCAN on nine mostly stiff crystals without moments, the gap's dE/d ln V was on average 1.0 eV from the measured one and its dE/dP 7 meV per GPa, though a soft crystal's error per GPa can be many times that."}, "notes": ["Its molecules, chains or layers are only weakly bound to one another, so the modulus, and any slope per GPa, is rough.", "The slopes leave out spin–orbit coupling, which can change them.", "The remaining notes are on the crystal's structure and ground state.", "The gap in r²SCAN+rVV10 is typically 20 to 30% too narrow, by our tests."], "caution": "The crystal's structure or ground state is in some doubt; see the notes after the results.", "values": {"gap_slope_with_pressure_meV_per_GPa": -250, "gap_slope_with_log_volume_eV": 2.2, "least_direct_gap_slope_with_log_volume_eV": 1.95, "hydrostatic_bulk_modulus_GPa": 8.8}, "structure": {"cell": {"a": 6.346, "b": 7.174, "c": 9.685, "alpha": 68.86, "beta": 75.93, "gamma": 78.93}, "sites": [["Sb", "1a", 0, 0, 0], ["Sb", "1a", 0.3281, 1.0603, 0.282], ["Se", "1a", 0.1411, 0.1868, 0.5939], ["Se", "1a", 0.8353, 0.6874, 0.5492], ["S", "1a", -0.0565, -0.0406, 0.7675], ["S", "1a", 0.3806, 0.0939, -0.1107], ["S", "1a", 0.5125, 0.9137, 0.0753], ["S", "1a", 0.3535, 0.7039, 0.4556], ["S", "1a", 0.5756, 0.4494, 0.2105], ["S", "1a", 0.4749, 0.6906, 0.6359], ["S", "1a", 0.5967, 0.447, -0.0062], ["S", "1a", 0.6552, 1.1477, 0.3288], ["S", "1a", 0.9225, 0.3727, -0.0781], ["S", "1a", 0.9187, 0.4301, 0.4647]], "relaxed_in": "r²SCAN+rVV10", "starting_structure": "a calculated one from the Alexandria database"}, "ground_state": {"method": "r²SCAN+rVV10", "program": "dft", "energy_above_hull_meV_per_atom": 106, "band_gap_eV": 1.78, "band_gap_with_spin_orbit_eV": 1.76, "magnetic_order": "none"}, "notes_on_the_results": {"notes": ["With 2% less and more volume (steps of 0.02 in ln V), and the shape and atoms relaxed, the pressure changes by +0.19 and −0.16 GPa, which is a bulk modulus of 8.8 GPa. Each 1% of volume changes a by 0.40%, b by 0.39% and c by 0.15%, and the angles too.", "The r²SCAN+rVV10 gap changes by −45 meV when squeezed and by +43 meV when stretched, so dE/d ln V is 2.20 eV and dE/dP is −250.5 meV per GPa.", "The least direct gap changes by −40 meV when squeezed and by +38 meV when stretched, so its dE/d ln V is 1.95 eV and its dE/dP is −221.9 meV per GPa.", "The remaining notes are on the crystal's structure and ground state.", "The crystal's relaxation moved far from the starting structure."]}, "run_times": {"this_property": ["r²SCAN+rVV10 relaxation in a fixed cell, 11 runs (14 atoms, 120 k-points): from 51 s (4 steps) to 2.0 min (7 steps) on 16 vCPUs (AMD EPYC), summing to 15 min.", "r²SCAN+rVV10 single point with band energies, 3 runs (14 atoms, bands at 80 k-points): from 19 s (30 k-points) to 20 s (24 k-points) on 16 vCPUs (AMD EPYC), summing to 58 s.", "Together these used 4.1 vCPU-hours."]}}